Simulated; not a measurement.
{"formula": "AuIr2Te4", "space_group": "Fd-3m", "property": "optical response and colour of a metal", "method": {"name": "r²SCAN+rVV10", "program": "dft", "known_error": "In our tests on 21 metals, its reflectance near 633 nm missed the measured one by 4 percentage points in the median, but by 19 to 28 in copper, TiN and AuAl₂, and in an earlier test by 38 in VN."}, "notes": ["The spectrum is that of independent particles, without local fields or spin–orbit coupling. The free electrons' damping isn't calculated, but taken as 0.1 eV. The transitions between bands are smeared by 0.1 eV, and their lifetimes, which would smooth peaks and dips, are left out.", "A reflectance is a flat surface's at normal incidence, and the colour is that of its mirror reflection in daylight. They and ε are means over polarisations. The film is free-standing and has that mean ε, and the sunlight is AM1.5G. The sphere is far smaller than the wavelength, and a value for a range is a mean over photon energy. The dip is the lowest clear local minimum from 390 to 750 nm, and its place is only rough.", "The lowest plasmon is taken as the first energy at which ε₁ rises through zero with an ε₂ under 2, or under 5 if that zero is sharp. The strongest peak of energy loss can lie far higher. Over 8 eV ε₁ often grazes zero, so the plasmon can be many eV wide, and another zero could have counted. Its energy hasn't been tested against measurement."], "structure": {"origin_choice": 2, "cell": {"a": 11.195}, "sites": [["Au", "8a", 0.125, 0.125, 0.125], ["Ir", "16d", 0.5, 0.5, 0.5], ["Te", "32e", 0.264, 0.264, 0.264]], "relaxed_in": "r²SCAN+rVV10", "starting_structure": "a guess, made by putting other elements into another crystal's structure, and relaxing or resizing it with learned potentials"}, "values": {"unscreened_plasma_energy_of_free_electrons_eV": 2.54, "lowest_plasmon_eV": 18.37, "interband_onset_eV": null, "reflectance_percent": {"450 nm": 43, "550 nm": 38, "633 nm": 46, "650 nm": 45}, "permittivity_at_633_nm": {"ε1": 9.7, "ε2": 17}, "dip_in_reflectance": {"wavelength_nm": 550, "reflectance_percent": 38}, "interband_ε2": {"0.5 eV": 8.8, "0.75 eV": 14, "1 eV": 20, "1.25 eV": 13, "1.5 eV": 8.7, "2 eV": 16, "3 eV": 14, "5 eV": 9.9}, "colour_CIELAB": {"L*": 70, "a*": 4, "b*": -3, "C*": 5}, "sunlight_absorbed_by_an_opaque_piece_percent": 58, "daylight_through_a_10_nm_film_percent": 32, "absorption_of_a_small_sphere_in_water_um2_per_um3": {"400 to 700 nm": 12, "700 to 1350 nm": 5.4}, "mean_interband_ε2_from_800_to_2500_nm": 14}, "ground_state": {"method": "r²SCAN+rVV10", "program": "dft", "energy_above_hull_meV_per_atom": 29, "magnetic_order": "none"}, "notes_on_the_results": {"notes": ["The mean ε₁ first rises through zero at 0.49 eV, but with an ε₂ of 14 that is too damped to count as a plasmon. The lowest zero that is sharp, or has little loss, is the plasmon at 18.37 eV.", "Up to 8 eV, the mean ε₂ of the transitions between bands has local peaks of 22 at 0.9 eV, 17 at 2.0 eV, 15 at 2.6 eV and 11 at 4.8 eV. It is already over 1 at 0.3 eV, the lowest energy that is looked at, so no onset is given. A clear window, in which it stays under 1 just above the plasmon, is looked for only where the plasmon lies under 5 eV.", "Between 0.5 and 5 eV, a small sphere of it in water absorbs with its most prominent peak at 3.88 eV, where its cross-section for each volume is 39 μm² per μm³ and ε is 1.1 + 7.8i. The sphere's plasmon needs ε₁ near −3.5 and a small ε₂.", "The remaining notes are on the crystal's structure and ground state.", "Spin–orbit coupling takes the ground state's density of states at the Fermi level from 0.48 to 0.34 per eV per atom."]}, "run_times": {"this_property": ["r²SCAN+rVV10 single point with independent-particle optics (14 atoms, 6×6×6 k-mesh, 235 bands, k·p interpolation between the k-points): 96 s on 4 vCPUs (Intel Xeon)."]}}